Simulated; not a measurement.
{"material": "amorphous In₇₂Sn₂₈ oxide", "family": "amorphous oxide semiconductors", "design": {"base": "In", "second": "Sn", "second_percent": 28, "third": null, "third_percent": 0, "fourth": null, "fourth_percent": 0}, "nominal_atomic_percent": {"In": 27.27, "O": 62.12, "Sn": 10.61}, "method": "One cell of this glass, which learned potentials quenched from the melt and DFT then relaxed. One cell's values scatter about the glass's. Springs kept the hot anions from pairing. So fast a quench leaves more disorder than a real glass has, and the composition may really crystallise or unmix. VASP then calculated the cells in r²SCAN+rVV10 at one k-point, without spin. A cell counts as relaxed if no force is over 0.15 eV/Å. A learned potential proposes how the ions follow a strain or a field, and directions in which it slides are pinned. That can leave one cell's modulus a fifth too high. The moduli are Voigt's averages, an upper bound. Neighbours are counted within 1.32 times the cation's usual distance to its three nearest anions, and their means are over the cations. The mean bond length averages each kind of bond's median. The formation energy is from the elements' crystals and molecules, whose runs had their own cutoff and k-meshes, with no correction. The electrons' responses are plain r²SCAN's. ε∞ is from our DFT code, by perturbation theory on a 3×3×3 mesh, with the cells as VASP had relaxed them. The ions' part of κ is VASP's, with Born charges from a finite field at one k-point. The spectrum is VASP's, of independent electrons on a 3×3×3 mesh, with the empty bands raised by HSE06's shift. Tauc's line is fitted where α is 30,000 to 200,000 per cm, and no gap is given where it ends well below the cells' lowest transitions. The index is at 633 nm, from our DFT code's ε∞, with that spectrum's dispersion.", "check_against_measurements": {"summary": "Against measurements on dense films and bulk glasses of oxides and oxynitrides, this method's mean error, and its root-mean-square error in a change, were: density 1% low and 5% (45 cases); Young's modulus 18% low and 21% (29 cases); index 1% high and 3% (34 cases); dielectric constant κ 3% low and 37% (76 cases); Tauc gap 13% low and 23% (31 cases, and 1 with no value). Over amorphous materials of all sorts, they were 1% high and 2% for 50 bond lengths, and 1% high and 13% for 53 coordination numbers. No formation energy or thermal conductivity was compared. Those cases had ε∞ from VASP's finite field at one k-point, so the index and κ with our DFT code's ε∞ haven't been compared with measurements.", "properties": {"density": {"bar": "met", "least_change_taken_as_resolved": "12%"}, "Young's modulus": {"bar": "missed, with an error in a change of 21% (23% among films), against a bar of 11% and 64% for predicting no change", "least_change_taken_as_resolved": "26%"}, "refractive index": {"bar": "missed, with an error in a change of 4.1% among films, against a bar of 3.5% and 19% for predicting no change", "least_change_taken_as_resolved": "7%"}, "dielectric constant κ": {"bar": "missed, with an error in a change of 37% (45% among films), against a bar of 15% and 90% for predicting no change", "least_change_taken_as_resolved": "57%"}, "mean bond length": {"bar": "missed, with an error in a change of 2.7% among films, against a bar of 2% and 22% for predicting no change", "least_change_taken_as_resolved": "4%"}, "mean coordination number": {"bar": "missed, with an error in a change of 13% (15% among films), against a bar of 10% and 69% for predicting no change", "least_change_taken_as_resolved": "17%"}}}, "atoms_in_the_cell": {"In": 28, "O": 64, "Sn": 11}, "density_g_per_cm3": 6.889, "youngs_modulus_gpa": 128.764, "mean_coordination": 5.949, "mean_bond_length_angstrom": 2.155, "formation_energy_ev_per_atom": -1.787, "static_dielectric_constant": 15.59, "refractive_index": 2.198, "bulk_modulus_gpa": 119.81, "shear_modulus_gpa": 48.742, "electronic_dielectric_constant": 4.501, "hse06_gap_between_levels_at_gamma_ev": 2.041, "failures": [], "structure_from_the_learned_potential": {"cubic_cell_side_angstrom": 11.031, "positions_angstrom": {"In": [[4.283, 9.183, 3.251], [8.643, 8.371, 7.313], [6.876, 8.241, 4.422], [0.823, 3.22, 3.671], [8.862, 8.861, 10.527], [0.361, 6.322, 0.752], [6.003, 4.686, 0.24], [7.362, 2.882, 3.598], [5.621, 7.095, 8.68], [5.965, 8.18, 0.732], [9.6, 5.793, 4.273], [3.889, 0.873, 1.566], [9.818, 8.694, 2.72], [0.473, 5.698, 6.856], [4.085, 2.085, 4.405], [6.602, 0.104, 5.855], [9.967, 0.25, 8.8], [9.117, 2.894, 6.821], [1.601, 1.503, 6.833], [2.811, 0.976, 9.649], [1.506, 10.391, 3.852], [8.587, 5.495, 9.179], [3.977, 9.931, 6.724], [6.905, 0.037, 2.025], [5.358, 5.434, 3.262], [0.667, 8.755, 6.623], [0.013, 3.226, 9.729], [9.057, 3.761, 1.19]], "O": [[9.846, 3.976, 3.078], [8.948, 10.631, 2.998], [8.082, 1.503, 5.11], [6.213, 6.363, 4.966], [10.208, 9.85, 7.396], [10.124, 5.014, 10.802], [8.44, 7.338, 3.457], [10.476, 1.375, 6.354], [7.725, 9.236, 1.148], [10.993, 1.218, 3.593], [10.845, 9.522, 4.666], [7.496, 3.888, 7.812], [4.941, 5.419, 7.222], [3.479, 5.699, 4.263], [10.233, 10.703, 10.853], [8.321, 1.774, 1.828], [4.426, 8.387, 5.235], [10.797, 2.451, 0.716], [0.365, 10.171, 2.05], [5.613, 1.687, 2.794], [5.686, 3.699, 4.76], [6.782, 1.112, 7.777], [8.222, 9.675, 5.606], [2.477, 5.219, 7.177], [7.071, 4.478, 2.181], [8.124, 9.991, 8.973], [9.259, 7.426, 9.129], [0.798, 1.385, 8.862], [6.743, 6.483, 10.515], [0.864, 7.261, 8.198], [10.321, 4.347, 7.978], [2.273, 0.081, 0.439], [6.077, 9.492, 7.222], [5.329, 3.746, 9.489], [1.697, 9.542, 9.341], [2.328, 8.433, 3.048], [7.794, 3.854, 10.507], [9.972, 7.022, 6.113], [5.491, 7.483, 2.59], [4.655, 0.723, 5.838], [10.431, 8.185, 0.658], [7.332, 6.572, 7.536], [1.924, 4.229, 10.181], [4.154, 10.871, 8.631], [5.517, 8.799, 9.871], [9.121, 2.123, 8.95], [1.935, 7.641, 0.196], [3.066, 2.468, 8.089], [1.783, 7.33, 5.574], [8.379, 4.316, 5.326], [6.46, 0.902, 10.493], [6.2, 10.106, 3.889], [3.329, 0.102, 3.455], [2.164, 2.508, 5.169], [5.036, 10.103, 1.41], [0.603, 5.053, 4.777], [3.736, 7.955, 7.706], [1.964, 10.469, 6.182], [10.967, 6.9, 2.874], [3.855, 6.152, 9.629], [2.645, 2.659, 2.592], [3.72, 2.306, 0.074], [4.378, 4.931, 1.437], [1.569, 5.119, 2.012]], "Sn": [[2.466, 7.644, 9.268], [6.674, 4.953, 6.278], [3.538, 4.324, 8.643], [10.168, 0.792, 1.696], [3.66, 6.632, 6.082], [9.62, 0.1, 4.943], [1.746, 6.562, 3.653], [6.123, 10.55, 8.998], [1.027, 9.556, 0.22], [6.985, 2.435, 9.255], [2.777, 3.841, 0.981]]}}, "structure_relaxed_by_dft": {"cubic_cell_side_angstrom": 11.015, "positions_angstrom": {"In": [[4.279, 9.176, 3.24], [8.625, 8.357, 7.302], [6.853, 8.232, 4.438], [0.816, 3.214, 3.669], [8.84, 8.822, 10.515], [0.366, 6.313, 0.747], [6.001, 4.699, 0.235], [7.349, 2.88, 3.595], [5.619, 7.094, 8.656], [5.948, 8.163, 0.73], [9.583, 5.787, 4.269], [3.887, 0.877, 1.559], [9.783, 8.677, 2.71], [0.474, 5.685, 6.848], [4.07, 2.081, 4.395], [6.588, 0.111, 5.842], [9.948, 0.241, 8.8], [9.103, 2.883, 6.806], [1.601, 1.496, 6.821], [2.795, 0.971, 9.63], [1.503, 10.368, 3.85], [8.59, 5.479, 9.152], [3.967, 9.916, 6.711], [6.897, 0.041, 2.014], [5.347, 5.426, 3.253], [0.658, 8.737, 6.613], [0.018, 3.22, 9.714], [9.05, 3.756, 1.188]], "O": [[9.837, 3.973, 3.073], [8.93, 10.619, 2.997], [8.076, 1.509, 5.107], [6.192, 6.35, 4.963], [10.184, 9.847, 7.375], [10.115, 5.005, 10.781], [8.411, 7.328, 3.465], [10.473, 1.382, 6.332], [7.714, 9.209, 1.156], [10.976, 1.217, 3.59], [10.824, 9.498, 4.662], [7.481, 3.871, 7.793], [4.937, 5.412, 7.213], [3.473, 5.688, 4.252], [10.211, 10.69, 10.849], [8.313, 1.777, 1.821], [4.43, 8.374, 5.221], [10.805, 2.452, 0.721], [0.368, 10.151, 2.052], [5.61, 1.695, 2.79], [5.672, 3.687, 4.771], [6.772, 1.102, 7.771], [8.207, 9.669, 5.601], [2.478, 5.203, 7.158], [7.066, 4.485, 2.184], [8.104, 9.96, 8.967], [9.259, 7.407, 9.109], [0.79, 1.382, 8.852], [6.757, 6.489, 10.493], [0.873, 7.244, 8.196], [10.302, 4.334, 7.966], [2.276, 0.074, 0.445], [6.068, 9.46, 7.209], [5.327, 3.741, 9.473], [1.684, 9.54, 9.323], [2.326, 8.421, 3.043], [7.787, 3.849, 10.495], [9.956, 7.014, 6.112], [5.473, 7.47, 2.585], [4.64, 0.73, 5.836], [10.42, 8.165, 0.649], [7.328, 6.558, 7.515], [1.922, 4.232, 10.157], [4.147, 10.853, 8.62], [5.478, 8.784, 9.861], [9.105, 2.116, 8.945], [1.952, 7.642, 0.206], [3.061, 2.467, 8.073], [1.785, 7.322, 5.563], [8.366, 4.308, 5.308], [6.463, 0.893, 10.491], [6.192, 10.101, 3.878], [3.323, 0.103, 3.446], [2.158, 2.511, 5.163], [5.031, 10.09, 1.396], [0.598, 5.044, 4.775], [3.721, 7.948, 7.686], [1.956, 10.453, 6.168], [10.94, 6.895, 2.872], [3.859, 6.146, 9.623], [2.634, 2.655, 2.584], [3.711, 2.305, 0.063], [4.373, 4.918, 1.432], [1.576, 5.124, 2.005]], "Sn": [[2.472, 7.645, 9.262], [6.663, 4.938, 6.264], [3.539, 4.319, 8.626], [10.159, 0.793, 1.695], [3.66, 6.619, 6.065], [9.609, 0.096, 4.942], [1.738, 6.552, 3.645], [6.11, 10.527, 8.992], [1.025, 9.545, 0.223], [6.977, 2.43, 9.249], [2.77, 3.838, 0.975]]}}, "run_times": ["r²SCAN response to a field in our DFT code, 4 runs (103 atoms): 31 to 38 s each on one H100."]}